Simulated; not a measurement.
{"formula": "VNi5In", "space_group": "P4/mmm", "property": "orbital make-up of the electronic states", "method": {"name": "r²SCAN, with Löwdin's projections of the states", "program": "our DFT code", "known_error": "In our tests on 61 crystals, our DFT code and VASP agreed within 0.05 eV on a centre and 1 point on a share nine times in ten, but another choice of orbitals often changes a share by 10 to 60% of itself, and typically moves a centre by 0.1 eV, or by 0.3 for an early metal's d and 0.7 for a metal's p."}, "notes": ["Our DFT code projects the states on free atoms' orbitals, made orthogonal by Löwdin's method, and our own script averages over energy, so counts and shares are approximate.", "A shell's centre is the mean energy of the middle 80% of its filled states, over all its element's atoms, and its marks are the means around their 10% and 90% points. Its count includes its share of the bonds, so a formally empty shell has one too.", "Energies are from the Fermi level, and states are counted down to −12 eV, or −17 for V 3d, In 5s and In 5p. A shell may have gaps between its marks, so its centre is a mean and needn't be a level. Weight in a distant band can pull a mark far out, and the centre too.", "Densities of states are of both spins, and are converged to about 5%, except beside narrow peaks and in dips. Those at the Fermi level are averaged over about 0.1 eV, so beside a steep edge they take in its tail.", "The rest of the states lies in shells that aren't named, such as most elements' outer s, or in no orbital, as between the atoms. Most metals' empty p shells aren't projected on, so their neighbours' counts and shares take in part of that weight.", "These states are calculated without spin–orbit coupling, which would split In 5p."], "structure": {"cell": {"a": 3.517, "c": 7.326}, "sites": [["V", "1a", 0, 0, 0], ["Ni", "1c", 0.5, 0.5, 0], ["Ni", "4i", 0, 0.5, 0.2308], ["In", "1d", 0.5, 0.5, 0.5]], "relaxed_in": "r²SCAN", "starting_structure": "a calculated one from the Alexandria database"}, "values": {"filled_shells": {"V 3d": {"electrons_per_atom": 3.9, "centre_eV": -3.11, "lower_mark_eV": -4.9, "upper_mark_eV": -1.0}, "Ni 3d": {"electrons_per_atom": 8.9, "centre_eV": -2.33, "lower_mark_eV": -4.1, "upper_mark_eV": -1.0}, "In 5s": {"electrons_per_atom": 1.3, "centre_eV": -6.19, "lower_mark_eV": -8.5, "upper_mark_eV": -3.0}, "In 5p": {"electrons_per_atom": 2.4, "centre_eV": -3.31, "lower_mark_eV": -6.8, "upper_mark_eV": -1.0}}, "states_at_the_fermi_level_per_eV_per_atom": 0.34, "mean_states_per_eV_per_atom_in_ranges_from_the_fermi_level": {"−1.5 to 0 eV": 1.23, "−0.3 to 0 eV": 0.19, "0 to 0.3 eV": 1.14, "0 to 1.5 eV": 0.95}, "shares_at_the_fermi_level_percent": {"Ni 3d": 39, "V 3d": 38, "In 5p": 6, "In 5s": 2, "the rest": 14}, "states_at_the_fermi_level_per_eV_per_atom_of_its_element": {"V 3d": 0.91, "Ni 3d": 0.19, "In 5s": 0.053, "In 5p": 0.14}}, "ground_state": {"method": "r²SCAN", "program": "our DFT code", "energy_above_hull_meV_per_atom": 99, "magnetic_order": "none"}, "notes_on_the_results": {"notes": ["Within 1.5 eV of the Fermi level the density of states, per eV and atom and averaged over about 0.1 eV, is highest (2.59) at −1.45 eV. Within 1.5 eV of the Fermi level it is lowest (0.17) at −0.15 eV."]}, "run_times": {"this_property": ["Our DFT code, r²SCAN single point with density of states (7 atoms, 500 k-points, 3,249-point k-mesh for the density of states): 30 s on 4 vCPUs (AMD EPYC)."]}}